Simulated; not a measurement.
{"formula": "Bi2InO4F", "space_group": "C2/m", "property": "phonon spectrum", "method": {"name": "harmonic phonons by finite displacements in r²SCAN", "program": "Our DFT code for the forces and phonopy 4.13 for the interpolation, with our own scripts for the force constants and sums", "known_error": "In our tests of r²SCAN, 11 of 136 crystals with a measured structure had an imaginary mode, and in 7 crystals whose lowest mode was at 20i to 73i cm⁻¹, VASP's lay within 9 cm⁻¹ of it."}, "notes": ["The force constants are from frozen waves at 6 distinct wavevectors, on a superlattice that is at least 6 Å across.", "The LO–TO splitting is from Born charges and ε∞ found by perturbation theory in our DFT code with r²SCAN.", "The optical frequencies at Γ are without the shift of the longitudinal modes.", "The zone's boundary is listed only where a wave doubles the cell.", "A negative frequency is an imaginary one.", "Wavevectors q are in the reciprocal axes of the conventional cell.", "The vibrations are calculated without spin–orbit coupling, which can shift them with such heavy atoms.", "The remaining notes are on the crystal's structure and ground state.", "With spin–orbit coupling a gap in r²SCAN is usually too narrow, so it needn't be nearer the real one than the gap without."], "caution": "Some of these results are doubtful; see the notes after them.", "structure": {"cell": {"a": 10.642, "b": 3.423, "c": 6.812, "beta": 114.89}, "sites": [["Bi", "4i", 0.1958, 0, 0.7023], ["In", "2a", 0, 0, 0], ["O", "4i", 0.1746, 0, 0.3223], ["O", "4i", 0.377, 0, 0.034], ["F", "2d", 0, 0.5, 0.5]], "relaxed_in": "r²SCAN", "starting_structure": "a calculated one, made by putting other elements into a structure from the Materials Project or the Crystallography Open Database and relaxing it with the learned potential PET-OMat"}, "values": {"has_imaginary_modes": true, "most_imaginary_frequency_cm-1": -15, "most_imaginary_at": "q = (1, 0, 1/2)", "highest_frequency_cm-1": 542, "optical_frequencies_at_gamma_cm-1": [56, 78, 90, 112, 127, 133, 165, 187, 209, 266, 291, 316, 328, 330, 390, 395, 398, 415, 436, 482, 516], "highest_longitudinal_frequency_at_gamma_cm-1": 542, "frequencies_at_zone_boundary_cm-1": {"q = (1, 0, 1/2)": [-15, 45, 60, 64, 78, 110, 114, 121, 157, 182, 188, 213, 251, 307, 337, 339, 380, 386, 401, 403, 442, 452, 520, 525], "q = (0, 0, 1/2)": [36, 56, 67, 73, 90, 91, 108, 117, 118, 165, 213, 232, 274, 300, 313, 336, 366, 395, 400, 413, 461, 479, 513, 516], "q = (1, 0, 0)": [42, 47, 49, 62, 85, 108, 110, 124, 139, 183, 201, 229, 241, 252, 312, 360, 371, 375, 397, 412, 443, 477, 507, 536], "q = (1/2, 1/2, 1/2)": [45, 63, 82, 94, 104, 118, 126, 153, 158, 186, 204, 215, 275, 292, 298, 324, 337, 374, 375, 421, 445, 445, 503, 518], "q = (1/2, 1/2, 0)": [58, 69, 73, 99, 112, 119, 138, 146, 157, 194, 195, 208, 254, 296, 317, 349, 357, 363, 369, 435, 446, 473, 485, 496]}, "dispersion_cm-1": {"(ζ, 0, 0)": {"ζ = 0": [0, 0, 0, 56, 82, 90, 112, 133, 142, 165, 209, 228, 291, 302, 316, 330, 388, 390, 395, 398, 415, 471, 516, 541], "ζ = 1/4*": [17, 18, 41, 55, 83, 93, 108, 125, 141, 166, 209, 229, 279, 295, 325, 325, 386, 391, 396, 400, 418, 473, 515, 541], "ζ = 1/2*": [31, 31, 53, 74, 89, 98, 99, 112, 140, 171, 209, 230, 262, 278, 317, 339, 382, 389, 394, 407, 427, 476, 511, 539], "ζ = 3/4*": [39, 41, 50, 73, 87, 105, 107, 114, 139, 179, 204, 230, 247, 260, 313, 352, 377, 380, 396, 411, 438, 477, 508, 537], "ζ = 1": [42, 47, 49, 62, 85, 108, 110, 124, 139, 183, 201, 229, 241, 252, 312, 360, 371, 375, 397, 412, 443, 477, 507, 536]}, "(0, ζ, 0)": {"ζ = 0": [0, 0, 0, 56, 78, 99, 112, 127, 133, 187, 209, 213, 266, 316, 328, 330, 390, 395, 395, 415, 436, 482, 516, 525], "ζ = 1/6*": [-30, 44, 78, 90, 101, 105, 116, 132, 143, 190, 203, 206, 267, 308, 315, 353, 380, 382, 384, 425, 433, 479, 504, 523], "ζ = 1/4*": [-19, 60, 95, 101, 102, 119, 124, 138, 165, 185, 194, 202, 265, 300, 310, 358, 369, 377, 384, 414, 441, 479, 494, 519], "ζ = 1/2*": [55, 73, 87, 87, 111, 127, 134, 148, 160, 181, 204, 207, 252, 293, 335, 339, 355, 357, 370, 440, 443, 479, 479, 498], "ζ = 3/4*": [47, 69, 76, 93, 96, 116, 118, 133, 173, 176, 196, 221, 280, 286, 323, 330, 367, 373, 387, 414, 448, 469, 485, 514], "ζ = 1": [42, 47, 49, 62, 85, 108, 110, 124, 139, 183, 201, 229, 241, 252, 312, 360, 371, 375, 397, 412, 443, 477, 507, 536]}, "(0, 0, ζ)": {"ζ = 0": [0, 0, 0, 56, 90, 110, 112, 129, 133, 165, 208, 238, 284, 291, 316, 330, 390, 395, 398, 415, 435, 477, 516, 518], "ζ = 1/8*": [14, 18, 30, 56, 90, 108, 109, 126, 134, 165, 209, 236, 283, 291, 316, 331, 384, 395, 403, 411, 441, 478, 516, 518], "ζ = 1/4*": [26, 35, 56, 58, 91, 101, 106, 122, 132, 165, 211, 233, 279, 294, 315, 334, 376, 395, 405, 408, 450, 478, 514, 518], "ζ = 3/8*": [34, 53, 56, 78, 90, 91, 106, 117, 126, 165, 213, 232, 276, 298, 314, 336, 369, 395, 401, 412, 458, 478, 513, 517], "ζ = 1/2": [36, 56, 67, 73, 90, 91, 108, 117, 118, 165, 213, 232, 274, 300, 313, 336, 366, 395, 400, 413, 461, 479, 513, 516]}}, "density_of_states": {"bin_width_cm-1": 40, "percent_of_modes": [3, 9, 13, 11, 8, 6, 4, 6, 9, 9, 6, 7, 7, 2], "percent_imaginary": 0.3}, "mean_frequency_cm-1": null, "zero_point_energy_meV_per_atom": null, "vibrational_entropy_J_per_K_mol_atoms": null, "isochoric_heat_capacity_J_per_K_mol_atoms": null}, "ground_state": {"method": "r²SCAN", "program": "our DFT code", "energy_above_hull_meV_per_atom": 51, "magnetic_order": "none"}, "notes_on_the_results": {"notes": ["There are imaginary modes at 1 of the 6 wavevectors that were calculated. The lowest calculated mode is 15i cm⁻¹ at q = (1, 0, 1/2). It has 80% of its kinetic energy on Bi and 14% on In, and moves the atoms mostly along b. Bi moves furthest. So the crystal would probably distort at 0 K, unless zero-point motion prevents it. Heat can make such a structure stable, which harmonic phonons can't show. The interpolation between the waves goes down to 30i cm⁻¹, which may be its own error.", "The sums over the modes don't count as values, since they need every mode to be real. With every imaginary mode, which is 0.3% of all, taken as a real one of the same size, the sums over the zone give a mean frequency of 257 cm⁻¹, a zero-point energy of 47.7 meV per atom, and at 298 K an entropy of 27.4 and a heat capacity of 21.4 J/(K·mol of atoms).", "The dispersion's lines are in the reciprocal axes of the conventional cell, and run from Γ up to the wave that doubles the primitive cell. A point with * is interpolated, which is least sure for the lowest branches, and can make a real mode imaginary. At ζ = 0 the longitudinal modes have their shift for that direction. On a superlattice under 10 Å across, a low mode with * can be off by half or more, as one was in our test of HfVGe. A mode with * that lies below the lowest calculated one may be the interpolation's own error. Here the interpolation may well make the lowest modes too soft.", "The remaining notes are on the crystal's structure and ground state.", "Without spin–orbit coupling, a wide gap in r²SCAN of an oxide of Bi is typically within about 10% of the measured edge of absorption."]}, "run_times": {"this_property": ["Our DFT code, r²SCAN single point, 74 runs: from 12 s (8 atoms, 160 k-points) to 33 s (16 atoms, 80 k-points) on 4 vCPUs (AMD EPYC), summing to 30 min.", "Our DFT code, r²SCAN DFPT permittivity and Born charges with their ground state (8 atoms, 144 k-points, further k-points of its own for the field's response): 13 s on 16 vCPUs (AMD EPYC).", "phonopy, phonon spectrum and thermal properties from given force constants (8 atoms): 3 s on 4 vCPUs (AMD EPYC).", "phonopy, phonon density of states from given force constants (8 atoms): 3 s on 4 vCPUs (AMD EPYC).", "phonopy, phonon dispersion from given force constants (8 atoms): 1 s on 4 vCPUs (AMD EPYC).", "Together these used 2.1 vCPU-hours."]}}